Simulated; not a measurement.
{"formula": "Cs2NaCo(CN)6", "space_group": "P2_1/c", "property": "band gap", "method": {"name": "HSE06, without phonons or spin–orbit coupling, but for the values that name the coupling", "program": "dft", "known_error": "In our tests on eight compounds of Cr, Fe, Co or Ni without moments, HSE06's gap was always wider than the measured one, by 0.5 to 2.3 eV, about as much as it lay above plain r²SCAN's."}, "notes": ["If this gap lies between the filled and the empty d levels of Co, HSE06 may overstate it, since in pyrite it sets such levels over 1 eV farther apart than GW does (Zhang and Jiang, 2021, Front. Chem. 9, 747972).", "Coordinates of k are in the reciprocal axes of the conventional cell.", "The remaining notes are on the crystal's structure and ground state.", "r²SCAN puts the magnetic metals Cr, Fe and Co too low in energy beside many of their compounds, so this crystal's energy above the hull may be too high."], "structure": {"cell": {"a": 7.474, "b": 7.702, "c": 13.078, "beta": 124.71}, "sites": [["Cs", "4e", 0.2366, 0.0492, 0.75], ["Na", "2a", 0, 0, 0], ["Co", "2d", 0.5, 0, 0.5], ["C", "4e", 0.2778, 0.1418, 0.479], ["C", "4e", 0.3338, 0.6976, 0.9757], ["C", "4e", 0.3737, 0.0084, 0.3288], ["N", "4e", 0.1388, 0.2295, 0.465], ["N", "4e", 0.2299, 0.6796, 0.4593], ["N", "4e", 0.2956, 0.0158, 0.2225]], "relaxed_in": "r²SCAN", "starting_structure": "a calculated one from the Materials Project"}, "values": {"band_gap_eV": 6.88, "gap_type": "direct", "valence_top_at": "zone-boundary point k = (0.5, 0.5, −0.5)", "conduction_bottom_at": "zone-boundary point k = (0.5, 0.5, −0.5)", "least_direct_gap_eV": 6.88, "band_gap_with_spin_orbit_eV": 6.85}, "ground_state": {"method": "r²SCAN", "program": "dft", "energy_above_hull_meV_per_atom": 27, "band_gap_eV": 4.85, "magnetic_order": "none"}, "notes_on_the_results": {"notes": ["The gap with spin–orbit coupling is HSE06's, less the 0.03 eV that the coupling takes from the gap in r²SCAN on this structure."]}, "run_times": {"this_property": ["HSE06 single point with band energies (32 atoms, 8 k-points, bands at 4 k-points): 49 s on 16 vCPUs (AMD EPYC).", "r²SCAN+SOC single point with band energies (32 atoms, 18 k-points, with a search for the band edges over many further k-points): 26 s on 16 vCPUs (AMD EPYC).", "Together these used 20 vCPU-minutes.", "Of these, the runs added for a study of the band edges with spin–orbit coupling (methods run: r²SCAN+SOC) used 6.9 vCPU-minutes.", "A calculation may also rest on runs that weren't added for it."]}}